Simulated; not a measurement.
{"formula": "Ca3Ce2ThP6", "space_group": "C2/m", "property": "Bader charges", "method": {"name": "r²SCAN+rVV10, with Bader's analysis of the density", "program": "our DFT code", "known_error": "In our tests on over 100 crystals, our DFT code's and VASP's mean charges of an element differed by 0.01 e in the median, and by about 0.3 e at most, in perchlorates, where our DFT code's match a calculation with all the electrons."}, "notes": ["A Bader charge is not an oxidation state: in a salt it's usually smaller, and in an alloy it also counts how the atoms share the space.", "Our own script averages the atoms' charges, and gives any maximum of the density on a bond between two like atoms of a non-metal or metalloid to those atoms.", "The values leave out spin–orbit coupling.", "The remaining notes are on the crystal's structure and ground state.", "r²SCAN leaves the 4f electron of trivalent Ce at the Fermi level, which can make an insulator a metal. A partly filled 4f shell has several states in r²SCAN, and a calculation can end in one that is up to 0.1 eV per atom above the lowest."], "caution": "The crystal's structure or ground state is in some doubt; see the notes after the results.", "structure": {"cell": {"a": 7.185, "b": 12.444, "c": 7.074, "beta": 109.79}, "sites": [["Ca", "2a", 0, 0, 0], ["Ca", "4g", 0, 0.3335, 0], ["Ce", "4h", 0, 0.1667, 0.5], ["Th", "2d", 0, 0.5, 0.5], ["P", "4i", 0.241, 0, 0.7358], ["P", "8j", 0.2472, 0.3312, 0.735]], "relaxed_in": "r²SCAN+rVV10", "starting_structure": "a calculated one from the Alexandria database"}, "values": {"mean_charges_e": {"Ca": 1.45, "Ce": 1.72, "Th": 2.07, "P": -1.65}, "mean_basin_volumes_Å3": {"Ca": 14.0, "Ce": 19.6, "Th": 22.0, "P": 32.4}}, "ground_state": {"method": "r²SCAN+rVV10", "program": "our DFT code", "energy_above_hull_meV_per_atom": 1, "magnetic_order": "none"}, "notes_on_the_results": {"notes": ["The remaining notes are on the crystal's structure and ground state.", "At its size, the gap in r²SCAN+rVV10 is typically 20 to 40% too narrow, by our tests, and can be under half the real one.", "Its Ce comes out tetravalent, with no moment, which is doubtful in a compound without N, O, F or Cl: in our tests Ce was trivalent in all 30 such compounds that had a gap and a measured structure, though most of their formulas ask for that. So the real crystal, if it exists, may have moments on Ce, and then a narrower gap or none, whatever the method's usual error."]}, "run_times": {"this_property": ["Our DFT code, r²SCAN+rVV10 single point with Bader charges (12 atoms, 135 k-points): 37 s on 16 vCPUs (Intel Xeon)."]}}